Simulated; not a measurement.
{"formula": "Rb3BaMg2H9", "space_group": "P-3m1", "property": "relaxed structure and formation energy", "method": {"name": "r²SCAN", "program": "dft", "known_error": "On compounds other than oxides and halides in our tests, it missed measured formation enthalpies by 0.06 eV per atom and volumes by 1.6% on average. Its competing phases and elements may have used any of our builds. Put on one zero, their energies agreed within 0.13 meV per atom in nine of ten, but about one magnetic run in fifty ended in another state."}, "notes": ["A learned potential took the relaxation's first steps, and DFT finished it. No distortion of lower symmetry was looked for, except any that an order of spins or orbitals brings, so the crystal may be unstable against one.", "The hull is built from a list of measured and predicted phases of these elements, in the same method. Most of those were relaxed by a learned potential and then loosely by DFT, which in a few left the potential's cell as it was.", "The formation energy leaves out zero-point energy, which matters with so much hydrogen.", "A label such as Rb1 counts that element's sites, in the structure's order.", "The formation energy is relative to bcc Rb, bcc Ba, hcp Mg and H₂ molecules.", "Our list of phases has no other structure of this formula, so none was compared.", "The gap in r²SCAN is typically 20 to 30% too narrow, by our tests."], "structure": {"cell": {"a": 6.107, "c": 8.023}, "sites": [["Rb", "1a", 0, 0, 0], ["Rb", "2d", "1/3", "2/3", 0.2841], ["Ba", "1b", 0, 0, 0.5], ["Mg", "2d", "1/3", "2/3", 0.8452], ["H", "3e", 0.5, 0, 0], ["H", "6i", 0.1812, 0.8188, 0.7096]], "relaxed_in": "r²SCAN", "before_relaxation": {"source": "a calculated one from the Alexandria database", "space_group": "P-3m1", "cell": {"a": 6.099, "c": 8.098}, "sites": [["Rb", "1a", 0, 0, 0], ["Rb", "2d", "1/3", "2/3", 0.2781], ["Ba", "1b", 0, 0, 0.5], ["Mg", "2d", "1/3", "2/3", 0.8455], ["H", "3e", 0.5, 0, 0], ["H", "6i", 0.1803, 0.8197, 0.711]]}}, "values": {"formation_energy_eV_per_atom": -0.327, "energy_above_hull_meV_per_atom": 73, "cohesive_energy_eV_per_atom": 2.24, "band_gap_eV": 2.84, "gap_is_direct": true, "least_direct_gap_eV": 2.84, "density_g_per_cm3": 2.89, "volume_Å3_per_atom": 17.27, "magnetic_order": "none", "dimensions_of_bonding": 3, "is_polar": false, "nearest_neighbours_Å": {"Mg–H": 1.94, "Ba–H": 2.55, "Rb–H": 2.88}, "neighbours": {"Rb1": "12 H (6 at 3.02 and 6 at 3.05 Å) [RbH₁₂ cuboctahedron]", "Rb2": "9 H (3 at 2.88 and 6 at 3.06 Å)", "Ba": "6 H at 2.55 Å [BaH₆ octahedron, angles 81 to 99°]", "Mg": "6 H (3 at 1.94 and 3 at 2.16 Å) [MgH₆ octahedron, uneven bonds]", "H1": "2 Mg at 2.16 Å (180° apart) and 4 Rb (2 at 2.88 and 2 at 3.05 Å)", "H2": "1 Mg at 1.94 Å, 1 Ba at 2.55 Å and 3 Rb (1 at 3.02 and 2 at 3.06 Å)"}, "shortest_distances_of_other_pairs_Å": {"Rb–Mg": 3.52, "Rb–Ba": 3.93}, "lowest_mixture_of_other_formulas": [{"formula": "Rb2MgH4", "space_group": "I4/mmm", "share_of_atoms": 0.7, "formation_energy_eV_per_atom": -0.327, "structure_is_by_analogy": true}, {"formula": "Ba2MgH6", "space_group": "P-3m1", "share_of_atoms": 0.3, "formation_energy_eV_per_atom": -0.571, "structure_is_from": "the Materials Project"}], "energy_above_that_mixture_meV_per_atom": 73}, "notes_on_the_results": {"notes": ["Through its 6 H, Ba shares corners with 6 Mg. Through its 6 H, Mg shares corners with 3 Ba and 3 Mg (Mg–H–Mg 180°). That count leaves out Rb.", "No moments survive from a start with parallel spins.", "The band gap is direct, at M."]}, "run_times": {"relaxation_and_ground_state": ["The learned potential PET-MAD, first guess at the structure, which DFT may not use (15 atoms): 12 s on 4 vCPUs (Intel Xeon).", "r²SCAN single point, 2 runs (15 atoms): 8 s (36 k-points, spin-polarised) and 18 s (144 k-points) on 4 vCPUs (Intel Xeon).", "r²SCAN relaxation (15 atoms, 36 k-points, 5 steps): 10 s on 4 vCPUs (Intel Xeon).", "r²SCAN single point with band energies, 2 runs (15 atoms, 36 k-points): 9 s (bands at 6 k-points) and 17 s (bands at 46 k-points) on 4 vCPUs (Intel Xeon).", "Together these used 4.9 vCPU-minutes."]}}